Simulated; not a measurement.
{"formula": "Zr2FePt3Si4", "space_group": "P-4m2", "property": "band gap", "method": {"name": "HSE06, without phonons or spin–orbit coupling", "program": "dft", "known_error": "In our tests HSE06 closed several narrow gaps, of up to 0.3 eV, and an optical one of 0.75 eV. A zero can also be false where the real crystal has a lower symmetry."}, "notes": ["The remaining notes are on the crystal's structure and ground state.", "r²SCAN puts the magnetic metals Cr, Fe and Co too low in energy beside many of their compounds, so one that has been made can seem unstable, most of all where that element is among its competing phases.", "r²SCAN can give a metal moments that are too large, or that the real one lacks, and can choose the wrong order."], "caution": "The crystal's structure or ground state is in some doubt; see the notes after the results.", "values": {"band_gap_eV": 0.0}, "structure": {"cell": {"a": 3.825, "c": 10.665}, "sites": [["Zr", "2g", 0, 0.5, 0.2186], ["Fe", "1a", 0, 0, 0], ["Pt", "1b", 0.5, 0.5, 0], ["Pt", "2g", 0, 0.5, 0.6407], ["Si", "1c", 0.5, 0.5, 0.5], ["Si", "1d", 0, 0, 0.5], ["Si", "2g", 0, 0.5, 0.8635]], "relaxed_in": "r²SCAN", "starting_structure": "a calculated one from the Alexandria database"}, "ground_state": {"method": "r²SCAN", "program": "dft", "energy_above_hull_meV_per_atom": 38, "band_gap_eV": 0.0, "band_gap_with_spin_orbit_eV": 0.0, "magnetic_order": "ferrimagnetic"}, "notes_on_the_results": {"notes": ["Neither spin has a gap at the Fermi level in HSE06.", "HSE06's result is from a start with a U on the d or f orbitals (but none in the result), which ends 9 meV per atom below the usual start, with no atom moved.", "The remaining notes are on the crystal's structure and ground state.", "In its magnetic order, a distortion shifts atoms by up to 0.05 Å, which is averaged out in the structure that is given."]}, "run_times": {"this_property": ["HSE06 single point with band energies, 2 runs (20 atoms, 56 k-points, bands at 9 k-points, spin-polarised): 2.3 to 2.5 min each on 16 vCPUs (AMD EPYC).", "HSE06 single point (20 atoms, 56 k-points, spin-polarised): 1.8 min on 16 vCPUs (AMD EPYC).", "Together these used 1.7 vCPU-hours."]}}